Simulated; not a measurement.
{"molecule": "AlH2(OMe)", "what": "The cross section and rate for the ionisation of dihydrido(methoxo)aluminium by electrons, with its polarisability, in the gas", "formula": "CH5AlO", "ligands": {"OMe": "methoxo"}, "about": "Each species is calculated as one molecule in vacuum, in its lowest form found. Molecules are chosen to fill series, and some have never been made.", "series": ["The ions of MH2(OMe), in the gas", "The ions of Al(OMe)X2, in the gas", "The ions of AlH2X, in the gas", "The ions of AlHₙ(OMe), in the gas", "The ions of AlH₃₋ₙ(OMe)ₙ, in the gas"], "method": {"structure": "The lowest form found of the neutral, a singlet, from starts that the learned potential OrbMol-v2 proposed. It was relaxed in ωB97X-D3(BJ), in PySCF.", "cross_section": "The binary-encounter-Bethe (BEB) model of Kim and Rudd (Phys. Rev. A 50, 3954), a formula with no fitted constant, on the binding and kinetic energies of Hartree–Fock orbitals from PySCF 2.15.1. Those are in def2-TZVP. The level with the largest share (70%) of the orbital that ωB97X-D3(BJ)'s ion lacks is moved to ωB97M-V's vertical ionisation energy, as is any that lies above that, and the others keep Hartree–Fock's energies, which are often too deep. The rates depend strongly on those levels, so they're rougher than the peak. It's the total over all the ions that a collision gives, but leaves out excitation followed by autoionisation. Orbitals of like energies are listed together. Atoms beyond Ne have that basis uncontracted, and SBKJC core potentials, after Huo and Kim (Chem. Phys. Lett. 319, 576). Ionisation from those cores is left out.", "on_G₀W₀'s_levels": "The same sum, on ωB97X-D3(BJ)'s orbitals in that basis, with their binding energies from PySCF's G₀W₀ (density-fitted, by analytic continuation), and with no level moved. Each estimates a band of the photoelectron spectrum, without spin–orbit coupling, though beyond about 20 eV a real band often breaks up into satellites. Levels that DFT puts deeper than 40 eV only keep DFT's energies, and are marked so. A level's make-up is Löwdin's, in the free atoms' orbitals.", "dipole_and_polarisability": "ωB97M-V without its VV10 term, in PySCF, with all electrons in x2c-TZVPPall and diffuse functions. The polarisability is the electronic part alone, from the dipole in small static fields."}, "checks_against_measurements": ["On 13 measured peak cross sections of main-group molecules (etchants, CO2 and halides of Si, Ga, Ge and Sn), BEB on Hartree–Fock's levels is off by a mean of 1.54 Å² (20.6%), and it misses the limits that were set beforehand (20% in values, 50% in their differences, and 85% of those with the right sign). Its mean signed error is -9.8%, and its largest is 3.71 Å². Its differences between related molecules are 38% off, and 10 of the 11 that are clearly not zero have the right sign. On those 13, BEB on G₀W₀'s levels is off by 22.7%, and misses the limits too. On 7 more (alcohols, oxides of nitrogen and C2H2), which are too few to judge, the two are off by 12.5% and 20.6%, or 16.1% and 19.5% with a rough value for SiMe4.", "The rates, and the cross sections away from the peak, aren't checked.", "On 240 measured photoelectron bands up to 20 eV, of 50 small closed-shell molecules with no metal (matched in order), G₀W₀ is off by a mean of 0.24 eV (1.6%) and at most 1.0 eV, which passes the limit of 3% that was set beforehand. On 58 measured first bands of closed shells, many with heavy atoms, G₀W₀ is off by a mean of 0.15 eV (1.3%) and at most 0.5 eV, which passes the limit of 3% that was set beforehand. Radicals' aren't checked.", "On 16 measured polarisabilities (of hydrides, halides, three metallocenes and OsO4), ωB97M-V is off by a mean of 0.31 Å³ (3.6%), which passes the limit of 6% that was set beforehand, as do its trends. It had no case like this one, so this counts as unchecked."], "vertical_ionisation_energy_eV": {"ωB97M-V": 10.58, "PBE0-D3(BJ)": 10.27, "r²SCAN-D4": 10.06, "B2GP-PLYP-D3(BJ)": 10.78, "CCSD(T)": 10.82}, "Hartree–Fock_orbitals_[binding_eV,kinetic_eV,electrons]": [[11.6, 21.1, 2, "moved to the ionisation energy"], [12.1, 49.4, 2], [12.5, 40.9, 2], [14.1, 16.8, 2], [16.5, 40.0, 2], [16.7, 33.7, 2], [17.7, 39.3, 2], [24.8, 41.8, 2], [35.9, 69.6, 2], [306.7, 436.0, 2], [558.7, 794.4, 2]], "BEB_cross_section_Å²": {"12 eV": 0.207, "15 eV": 1.06, "20 eV": 2.86, "30 eV": 5.48, "50 eV": 7.52, "70 eV": 7.93, "100 eV": 7.7, "200 eV": 6.08, "500 eV": 3.56, "1000 eV": 2.15}, "its_peak": {"eV": 73, "Å²": 7.94}, "BEB_rate_coefficient_for_Maxwellian_electrons_m³_per_s": {"kT = 2 eV": {"value": 1.6e-16, "with_the_methods'_highest_and_lowest_ionisation_energies": [1.4e-16, 2e-16]}, "kT = 3 eV": {"value": 1.4e-15, "with_the_methods'_highest_and_lowest_ionisation_energies": [1.3e-15, 1.6e-15]}, "kT = 5 eV": {"value": 1e-14, "with_the_methods'_highest_and_lowest_ionisation_energies": [9.7e-15, 1.1e-14]}, "kT = 10 eV": {"value": 5.4e-14, "with_the_methods'_highest_and_lowest_ionisation_energies": [5.3e-14, 5.7e-14]}}, "on_G₀W₀'s_levels": {"G₀W₀_levels_[binding_eV,kinetic_eV,electrons,make-up]": [[11.0, 38.7, 2, "44% O 2p, 42% H 1s"], [11.1, 51.4, 2, "68% O 2p"], [11.8, 27.9, 2, "46% H 1s, 24% O 2p"], [13.6, 18.3, 2, "50% H 1s, 24% Al 3s"], [15.5, 37.4, 2, "41% C 2p, 32% O 2p"], [15.6, 32.5, 2, "49% C 2p, 24% H 1s"], [16.6, 38.8, 2, "44% O 2p, 25% C 2p"], [22.4, 43.6, 2, "37% C 2s, 31% H 1s"], [30.6, 69.7, 2, "66% O 2s"], [280.7, 435.6, 2, "99% C 1s", "DFT's"], [522.4, 793.8, 2, "100% O 1s", "DFT's"]], "BEB_cross_section_Å²": {"12 eV": 0.186, "15 eV": 1.11, "20 eV": 3.11, "30 eV": 5.89, "50 eV": 8.06, "70 eV": 8.49, "100 eV": 8.23, "200 eV": 6.49, "500 eV": 3.79, "1000 eV": 2.29}, "its_peak": {"eV": 72, "Å²": 8.49}, "BEB_rate_coefficient_for_Maxwellian_electrons_m³_per_s": {"kT = 2 eV": 1.6e-16, "kT = 3 eV": 1.5e-15, "kT = 5 eV": 1.1e-14, "kT = 10 eV": 5.8e-14}, "agreement": "Its first level, at 10.98 eV, is 4% above ωB97M-V's vertical ionisation energy. Its peak is 7% above that on Hartree–Fock's levels, and its rate at kT = 3 eV is 5% above theirs."}, "in_ωB97M-V": {"dipole_moment_D": 0.93, "mean_polarisability_Å³": 6.78}, "atoms_in_ωB97X-D3(BJ)_Å": "Al 0.000 0.000 0.000; H -0.323 -1.494 0.408; H -0.955 1.225 0.255; C 2.545 -0.492 -1.152; O 1.468 0.329 -0.767; H 2.697 -0.423 -2.234; H 2.376 -1.545 -0.894; H 3.462 -0.159 -0.656", "run_times": ["ωB97X-D3(BJ) relaxations of a neutral species, with its vibrations, and its single points in four functionals and with spin–orbit coupling, and its ions at that structure, its Hartree–Fock orbitals and its dipole in small fields, in PySCF (8 atoms): 150 s on 4 vCPUs (AMD EPYC).", "ωB97X-D3(BJ) single points of a neutral and its cation, with the neutral's Hartree–Fock orbitals and G0W0 levels, in PySCF (8 atoms): 26 s on 4 vCPUs (Intel Xeon)."]}